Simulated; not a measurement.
{"formula": "Ca2Ni3P4", "space_group": "P-4m2", "property": "relaxed structure and formation energy", "method": {"name": "r²SCAN", "program": "dft", "known_error": "On compounds other than oxides and halides in our tests, it missed measured formation enthalpies by 0.06 eV per atom and volumes by 1.6% on average. Its competing phases and elements may have used any of our builds. Put on one zero, their energies agreed within 0.13 meV per atom in nine of ten, but about one magnetic run in fifty ended in another state."}, "notes": ["A learned potential took the relaxation's first steps, and DFT finished it. No distortion of lower symmetry was looked for, except any that an order of spins or orbitals brings, so the crystal may be unstable against one.", "The hull is built from a list of measured and predicted phases of these elements, in the same method. Most of those were relaxed by a learned potential and then loosely by DFT, which in a few left the potential's cell as it was.", "In our tests the cohesive energies of 22 transition metals missed by 0.4 eV per atom on average, and a compound carries its elements' errors in proportion.", "The states at the Fermi level are averaged over about 0.1 eV.", "A label such as Ni1 counts that element's sites, in the structure's order.", "The formation energy is relative to fcc Ca, ferromagnetic fcc Ni and black P (measured enthalpies usually start from red P or else from white P, which lies higher).", "Our list of phases has no other structure of this formula, so none was compared."], "values": {"formation_energy_eV_per_atom": -0.912, "energy_above_hull_meV_per_atom": 22, "cohesive_energy_eV_per_atom": 4.43, "band_gap_eV": 0.0, "states_at_fermi_level_per_eV_per_atom": 0.45, "unenhanced_sommerfeld_coefficient_mJ_per_K2_per_mol_of_atoms": 1.05, "density_g_per_cm3": 4.58, "volume_Å3_per_atom": 15.31, "magnetic_order": "none", "dimensions_of_bonding": 3, "is_polar": false, "nearest_neighbours_Å": {"Ni–P": 2.24, "P–P": 2.27, "Ca–Ni": 2.91}, "neighbours": {"Ca": "6 Ni (2 at 2.91 and 4 at 3.09 Å) and 9 P (4 at 2.93, 4 at 3.01 and 1 at 3.29 Å) [1 more P at 3.59 Å]", "Ni1": "4 P at 2.27 Å, 4 Ni at 2.74 Å and 4 Ca at 3.09 Å [NiP₄ tetrahedron, angles 106 to 117°]", "Ni2": "4 P at 2.27 Å, 4 Ni at 2.74 Å and 4 Ca at 3.09 Å [NiP₄ tetrahedron, angles 106 to 117°]", "Ni3": "4 P at 2.24 Å and 4 Ca at 2.91 Å [NiP₄ tetrahedron, angles 105 to 120°]", "P1": "2 Ni at 2.24 Å, 1 P at 2.27 Å and 5 Ca (4 at 2.93 and 1 at 3.29 Å)", "P2": "1 P at 2.27 Å, 4 Ni at 2.27 Å and 4 Ca at 3.01 Å"}, "shortest_distances_of_other_pairs_Å": {"Ca–Ca": 3.88}, "lowest_mixture_of_other_formulas": [{"formula": "CaNi2P2", "space_group": "I4/mmm", "share_of_atoms": 0.802, "formation_energy_eV_per_atom": -0.927, "structure_is_from": "the Materials Project"}, {"formula": "Ca5P8", "space_group": "C2/m", "share_of_atoms": 0.161, "formation_energy_eV_per_atom": -1.081, "structure_is_from": "the Materials Project"}, {"formula": "NiP2", "space_group": "Pnnm", "share_of_atoms": 0.037, "formation_energy_eV_per_atom": -0.436, "structure_is_by_analogy": true}], "energy_above_that_mixture_meV_per_atom": 22}, "structure": {"cell": {"a": 3.88, "c": 9.15}, "sites": [["Ca", "2g", 0, 0.5, 0.2634], ["Ni", "1a", 0, 0, 0], ["Ni", "1b", 0.5, 0.5, 0], ["Ni", "1c", 0.5, 0.5, 0.5], ["P", "2g", 0, 0.5, 0.623], ["P", "2g", 0, 0.5, 0.8706]], "relaxed_in": "r²SCAN", "before_relaxation": {"source": "a calculated one, made by putting other elements into a structure from the Materials Project or the Crystallography Open Database and relaxing it with the learned potential PET-OMat", "space_group": "P-4m2", "cell": {"a": 3.892, "c": 9.213}, "sites": [["Ca", "2g", 0, 0.5, 0.2634], ["Ni", "1a", 0, 0, 0], ["Ni", "1b", 0.5, 0.5, 0], ["Ni", "1c", 0.5, 0.5, 0.5], ["P", "2g", 0, 0.5, 0.6237], ["P", "2g", 0, 0.5, 0.8682]]}}, "notes_on_the_results": {"notes": ["Through its 9 P, Ca shares faces with 4 Ca and 2 Ni, edges with 8 Ca and 4 Ni, and corners with 12 Ni. Through their 4 P, Ni1 and Ni2 each share edges with 4 Ca and 4 Ni, and corners with 8 Ca and 4 Ni (Ni–P–Ni 117°). Through its 4 P, Ni3 shares faces with 4 Ca, and corners with 8 Ca and 4 Ni (Ni–P–Ni 120°).", "No lower state came from starting with parallel or opposed spins."]}, "run_times": {"relaxation_and_ground_state": ["The learned potential PET-OMat, first guess at the structure, which DFT may not use (9 atoms): 8 s on 4 vCPUs (AMD EPYC).", "r²SCAN single point, 9 runs (9 atoms): from 10 s (256 k-points, light settings) to 23 s (256 k-points, spin-polarised, light settings) on 4 vCPUs (AMD EPYC), summing to 2.7 min.", "r²SCAN single point, 2 runs (18 atoms, 128 k-points, spin-polarised, light settings): 14 s each on 16 vCPUs (AMD EPYC).", "r²SCAN relaxation (9 atoms, 294 k-points, 5 steps): 24 s on 4 vCPUs (AMD EPYC).", "r²SCAN single point with band energies (9 atoms, 294 k-points, bands at 160 k-points): 8 s on 16 vCPUs (AMD EPYC).", "Together these used 22 vCPU-minutes."]}}